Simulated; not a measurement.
{"formula": "MnCl4", "space_group": "P2/c", "property": "orbital make-up of the electronic states", "method": {"name": "r²SCAN+U+rVV10 (U = 1.7 eV on Mn), with Löwdin's projections of the states", "program": "our DFT code", "known_error": "In our tests on eleven compounds of Cr to Ni, VASP's U, which acts on other orbitals than our DFT code's, gave the d states 1 to 9 points more of the valence edge, in one made the lowest empty state another band's, and moved the d states' centre up by up to 0.4 eV and the anion's p down by up to 0.6 in the five where those were compared, while another choice of orbitals often changes a share by 10 to 60% of itself."}, "notes": ["Our DFT code projects the states on free atoms' orbitals, made orthogonal by Löwdin's method, and our own script averages over energy, so counts and shares are approximate.", "A shell's centre is the mean energy of the middle 80% of its filled states, over all its element's atoms, and its marks are the means around their 10% and 90% points. Its count includes its share of the bonds, so a formally empty shell has one too.", "Energies are from the valence-band top, and states are counted down to −12 eV, or −17 for Cl 3p. A shell may have gaps between its marks, so its centre is a mean and needn't be a level. Weight in a distant band can pull a mark far out, and the centre too.", "The U lowers the filled states of the shell that it acts on and raises the empty ones, so these figures depend on its size.", "The shares of the highest filled and the lowest empty state are means over any states that are degenerate with them. Those within 0.3 eV can differ, since a flatter band nearby can outweigh that state.", "The rest of the states lies in shells that aren't named, such as most elements' outer s, or in no orbital, as between the atoms. Most metals' empty p shells aren't projected on, so their neighbours' counts and shares take in part of that weight.", "The remaining notes are on the crystal's structure and ground state.", "In our tests on five chlorides and bromides, the gap in r²SCAN with a U was up to 1.5 eV too narrow.", "r²SCAN+U+rVV10 can choose the wrong magnetic order, or give one to a crystal that really has none."], "values": {"filled_shells": {"Mn 3d": {"electrons_per_atom": 5.1, "centre_eV": -4.05, "lower_mark_eV": -5.2, "upper_mark_eV": -1.8}, "Cl 3p": {"electrons_per_atom": 5.3, "centre_eV": -2.11, "lower_mark_eV": -4.4, "upper_mark_eV": -0.4}}, "shares_within_0.3_eV_of_the_valence_band_top_percent": {"Cl 3p": 97, "Mn 3d": 2, "the rest": 1}, "shares_within_0.3_eV_of_the_conduction_band_bottom_percent": {"Cl 3p": 60, "Mn 3d": 37, "the rest": 3}, "shares_of_the_highest_filled_state_percent": {"Cl 3p": 99}, "shares_of_the_lowest_empty_state_percent": {"Cl 3p": 60, "Mn 3d": 37, "the rest": 3}, "other_spins_edge_below_the_valence_band_top_eV": 0.0, "other_spins_edge_above_the_conduction_band_bottom_eV": 1.82, "top_and_bottom_have_opposite_spins": false}, "structure": {"cell": {"a": 5.944, "b": 6.913, "c": 5.868, "beta": 108.48}, "sites": [["Mn", "2e", 0, 0.1388, 0.25], ["Cl", "4g", 0.226, 0.115, 0.9975], ["Cl", "4g", 0.244, 0.354, 0.4665]], "relaxed_in": "r²SCAN+U+rVV10 (U = 1.7 eV on Mn)", "starting_structure": "a calculated one, made by putting other elements into a structure from the Materials Project or the Crystallography Open Database and relaxing it with the learned potential PET-OMat"}, "ground_state": {"method": "r²SCAN+U+rVV10", "program": "our DFT code", "energy_above_hull_meV_per_atom": 67, "magnetic_order": "ferromagnetic"}, "run_times": {"this_property": ["Our DFT code, r²SCAN+U+rVV10 single point with density of states (10 atoms, 150 k-points, 800-point k-mesh for the density of states, spin-polarised): 71 s on 16 vCPUs (Intel Xeon)."]}}